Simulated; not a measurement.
{"formula": "Sc2IrCu", "space_group": "P4/mmm", "property": "relaxed structure and formation energy", "method": {"name": "r²SCAN", "program": "dft", "known_error": "On alloys and other crystals with few anions or none in our tests, it missed measured formation enthalpies by 0.05 eV per atom and volumes by 1.5% on average. Its competing phases and elements may have used any of our builds. Put on one zero, their energies agreed within 0.13 meV per atom in nine of ten, but about one magnetic run in fifty ended in another state."}, "notes": ["A learned potential took the relaxation's first steps, and DFT finished it. No distortion of lower symmetry was looked for, except any that an order of spins or orbitals brings, so the crystal may be unstable against one.", "The values with spin–orbit coupling rest on a further run, with no atom moved. All the others leave it out.", "The hull is built from a list of measured and predicted phases of these elements, in the same method. Most of those were relaxed by a learned potential and then loosely by DFT, which in a few left the potential's cell as it was.", "In our tests the cohesive energies of 22 transition metals missed by 0.4 eV per atom on average, and a compound carries its elements' errors in proportion.", "The states at the Fermi level are averaged over about 0.1 eV.", "The formation energy is relative to hcp Sc (ferromagnetic in r²SCAN, unlike the real metal; the moments lower that metal by about 40 meV per Sc atom), fcc Ir and fcc Cu."], "values": {"formation_energy_eV_per_atom": -0.719, "energy_above_hull_meV_per_atom": 22, "cohesive_energy_eV_per_atom": 5.49, "band_gap_eV": 0.0, "states_at_fermi_level_per_eV_per_atom": 0.54, "unenhanced_sommerfeld_coefficient_mJ_per_K2_per_mol_of_atoms": 1.28, "density_g_per_cm3": 8.58, "volume_Å3_per_atom": 16.72, "magnetic_order": "none", "formation_energy_with_spin_orbit_eV_per_atom": -0.71, "band_gap_with_spin_orbit_eV": 0.0, "states_at_fermi_level_with_spin_orbit_per_eV_per_atom": 0.55, "dimensions_of_bonding": 3, "is_polar": false, "nearest_neighbours_Å": {"Sc–Cu": 2.79, "Sc–Ir": 2.79}, "neighbours": {"Sc": "4 Ir at 2.79 Å, 4 Cu at 2.79 Å and 6 Sc (2 at 3.18 and 4 at 3.24 Å)", "Ir": "8 Sc at 2.79 Å, 2 Ir at 3.18 Å and 4 Cu at 3.24 Å", "Cu": "8 Sc at 2.79 Å, 2 Cu at 3.18 Å and 4 Ir at 3.24 Å"}, "lowest_mixture_of_other_formulas": [{"formula": "Sc3IrCu2", "space_group": "P-3m1", "share_of_atoms": 0.667, "formation_energy_eV_per_atom": -0.589, "structure_is_from": "Alexandria"}, {"formula": "Sc6Ir5Cu", "space_group": "Immm", "share_of_atoms": 0.333, "formation_energy_eV_per_atom": -0.995, "structure_is_by_analogy": true}], "energy_above_that_mixture_meV_per_atom": 6}, "structure": {"cell": {"a": 4.587, "c": 3.179}, "sites": [["Sc", "2e", 0, 0.5, 0.5], ["Ir", "1a", 0, 0, 0], ["Cu", "1c", 0.5, 0.5, 0]], "relaxed_in": "r²SCAN", "before_relaxation": {"source": "a calculated one from the Open Quantum Materials Database", "space_group": "P4/mmm", "cell": {"a": 4.603, "c": 3.188}, "sites": [["Sc", "2e", 0, 0.5, 0.5], ["Ir", "1a", 0, 0, 0], ["Cu", "1c", 0.5, 0.5, 0]]}}, "notes_on_the_results": {"notes": ["The crystal lies 22 meV per atom above another structure of this formula, one from the Materials Project in space group Fm-3m. That structure has a formation energy of −0.741 eV per atom and 16.7 Å³ per atom, and is listed with 4 atoms in its primitive cell. On its own mesh of k-points, that structure's gap is zero in r²SCAN.", "No lower state came from starting with parallel or opposed spins."]}, "run_times": {"relaxation_and_ground_state": ["The learned potential PET-MAD, first guess at the structure, which DFT may not use (4 atoms): 10 s on 4 vCPUs (AMD EPYC).", "r²SCAN single point, 11 runs: from 4 s (4 atoms, 448 k-points, light settings) to 15 s (8 atoms, 224 k-points, spin-polarised, light settings) on 4 vCPUs (AMD EPYC), summing to 98 s.", "r²SCAN relaxation (4 atoms, 512 k-points, 5 steps): 6 s on 4 vCPUs (AMD EPYC).", "r²SCAN relaxation (4 atoms, 3,000 k-points, 6 steps): 14 s on 16 vCPUs (AMD EPYC).", "r²SCAN single point with band energies (4 atoms, 648 k-points, bands at 301 k-points): 9 s on 4 vCPUs (AMD EPYC).", "r²SCAN single point with density of states (4 atoms, 2,662 k-points): 15 s on 4 vCPUs (AMD EPYC).", "r²SCAN+SOC single point with density of states (4 atoms, 2,662 k-points): 17 s on 16 vCPUs (AMD EPYC).", "Together these used 17 vCPU-minutes."]}}